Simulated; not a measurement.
{"formula": "YCuZnSi2", "space_group": "I-4m2", "property": "Bader charges", "method": {"name": "r²SCAN, with Bader's analysis of the density", "program": "our DFT code", "known_error": "In our tests on over 100 crystals, our DFT code's and VASP's mean charges of an element differed by 0.01 e in the median, and by about 0.3 e at most, in perchlorates, where our DFT code's match a calculation with all the electrons."}, "notes": ["A Bader charge is not an oxidation state: in a salt it's usually smaller, and in an alloy it also counts how the atoms share the space.", "Our own script averages the atoms' charges, and gives any maximum of the density on a bond between two like atoms of a non-metal or metalloid to those atoms.", "Electrons between the atoms, as in an electride, count as an atom's unless the density has a maximum there."], "values": {"mean_charges_e": {"Y": 1.67, "Cu": -0.29, "Zn": 0.01, "Si": -0.7}, "mean_basin_volumes_Å3": {"Y": 15.3, "Cu": 14.5, "Zn": 14.0, "Si": 18.8}}, "structure": {"cell": {"a": 4.012, "c": 10.106}, "sites": [["Y", "2a", 0, 0, 0], ["Cu", "2c", 0, 0.5, 0.25], ["Zn", "2d", 0, 0.5, 0.75], ["Si", "4e", 0, 0, 0.385]], "relaxed_in": "r²SCAN", "starting_structure": "a calculated one from the Alexandria database"}, "ground_state": {"method": "r²SCAN", "program": "our DFT code", "energy_above_hull_meV_per_atom": 41, "magnetic_order": "none"}, "run_times": {"this_property": ["Our DFT code, r²SCAN single point with Bader charges (5 atoms, 1,125 k-points): 15 s on 4 vCPUs (AMD EPYC)."]}}